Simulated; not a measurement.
{"property": "core-level binding energies and their shifts (XPS)", "surface": "bare GaAs(110)", "species": "AlMe3 (trimethylaluminium), adsorbed whole. 1 of its C is bonded to 1 Ga of the surface; its Al is bonded to 1 As of the surface.", "structure_from": "r²SCAN+rVV10 in our DFT code relaxed it, after a search with a learned potential. It's the lowest structure found in which the adsorbate stays whole, and its reactions, which may lead lower, weren't searched for. In that functional it lies at -1.23 eV from the clean slab and the free adsorbate.", "series": ["Core levels after adsorption of compounds of Al on bare GaAs(110), changing the ligands", "Core levels after adsorption of the compounds MMe3 on bare GaAs(110), changing the central atom M", "Core levels after adsorption of AlMe3 on the bare (110) faces of zinc-blende semiconductors, changing the compound"], "slab": "The slab was cut from the bulk crystal, with 5 atomic layers and a bare, relaxed back. The lowest 2 are held. Here its cell has 30 Ga, 30 As, Al, 3 C and 9 H in all, on 1.35 nm², which makes 0.74 of the added species per nm².", "definition": "A binding energy is the energy that takes one electron out of that atom's core shell, with the other electrons relaxed and the nuclei held, as in the main line of an X-ray photoelectron spectrum (XPS). It counts from the clean face's vacuum level, with the substrate's own lines held where they are on the clean face, as spectra are aligned in practice. A measured spectrum counts from the sample's Fermi level, and so lies several eV lower, so it's the distances between the lines here, the substrate's included, that compare with one. A shift is this line less the other, so that a positive one is a higher binding energy. Its initial-state part is the change in the depth of the shell's Kohn–Sham level without a hole, and its final-state part is the rest, which is negative where the hole is better screened. Satellites, multiplets and vibrations are left out.", "method": "Plane-wave PAW DFT in VASP 6.6.1, in r²SCAN, HSE06 and PBEsol, all on that one structure, with a cutoff of 450 eV, real-space projectors, Gaussian smearing of 0.05 eV, a shifted 2×2 mesh, and the Coulomb kernel cut off across the vacuum. The PAW files are Ga_d, As_GW, Al_GW, C and H. Each energy is the difference of two self-consistent total energies, with and without the hole (ΔSCF). The hole is spherical and has no spin, and the rest of the core is frozen. The runs have no spin. The electron leaves the slab. Our own classical correction turns the thin slab, with a hole in every cell, into a thick solid with one hole. It treats the hole as a charge in a layered dielectric (after Komsa and Pasquarello, Phys. Rev. Lett. 110, 095505, 2013), whose permittivity is the slab's own answer to a field in r²SCAN. With a hole the bands' fillings are held, with few or no empty bands, so VASP's warnings of too few bands and of their order are expected. The energy is minimised until a step gains under 3 meV, or for at most 16 steps (twice, if those still gain over 30), in PBEsol from the ground state's orbitals, and then in each other functional from the last one's. That aims at the state which grows out of the ground state, though where the hole pulls an empty level down, electrons can drift into it. HSE06 took one point of that mesh, plus r²SCAN's change from there to the whole mesh. Charges are Bader's, from critic2, and count the hole's own. They're only a rough guide to a shift, since a hole makes its atom's basin swell, and the border between two atoms of one element moves easily. So a species' gain of Bader electrons overstates what the hole draws from the slab, most of all where its atom is bonded to the surface. A bond here is a distance within about 0.4 Å of the sum of two covalent radii.", "scale": "The calculation gives only differences, so each functional is made to match one measured line of each element, which no shift depends on: Al 2p3/2 at 72.7 eV from the Fermi level in aluminium (as given by Preobrajenski et al., 2021), with HSE06 made to match r²SCAN on AlCl3 gas instead; C 1s at 290.84 eV in CH4 gas (as given by Wang and Chong, 2025); Ga 2p3/2 at 1116.4 eV from the Fermi level in gallium (as given by the X-Ray Data Booklet), with HSE06 made to match r²SCAN on GaMe3 gas instead; As 3d5/2 at 41.7 eV from the Fermi level in arsenic (as given by the X-Ray Data Booklet), with HSE06 made to match r²SCAN on AsH3 gas instead. ", "known_errors": "Our lab check was on bare and ended faces of Si, Ge, diamond and SiC, small organic molecules on Si and Ge, and bare III–V faces. r²SCAN missed 31 measured shifts between two lines of one element in one sample by 0.12 eV on average, or 25% of their mean size (HSE06 by 0.12 eV and PBEsol by 0.14 eV), and by 0.6 at most, and had the right sign in 24 of the 25 of 0.2 eV or more. It missed 6 distances between lines of unlike elements by 0.17 eV on average, or 0.06% (HSE06 by 0.16 eV and PBEsol by 0.24 eV), and by 0.3 at most. In a change of those from one species or surface to another it missed by 0.23 eV, or 25% of the changes' mean size. That met our own marks. It had no case like this one, with such a species on this sort of substrate, so these values' errors may be larger. The scale of Al, Ga and As is set in a metallic crystal, and carries over to other materials less well. On such scales r²SCAN's binding energies of gases were off from measurements by -0.1 to +0.1 eV for Sn, -1.2 to -0.3 eV for Ti, -1.1 to -0.3 eV for Cr, +0.3 to +0.4 eV for Fe and +0.2 to +0.9 eV for Co (at most 0.3%), and no other element was tested. A distance between such a line and another element's has that error too, and shifts between like compounds should be surer. On the molecules by which we chose the PAW files, r²SCAN's shifts differed on average from those of all-electron PySCF, whose whole core relaxes, by 0.15 eV for Al (6%; 6 molecules; 0.09 eV in the final-state part alone), 0.05 eV for C (1%; 10 molecules; 0.03 eV in the final-state part alone), 0.04 eV for Ga (2%; 4 molecules; 0.29 eV in the final-state part alone) and 0.07 eV for As (3%; 3 molecules; 0.03 eV in the final-state part alone). In tests on a few insulators and semiconductors, a line moved by 0.03 eV on average and 0.16 at most with the holes twice as far apart, at the same coverage (21 holes, in PBEsol); by 0.03 eV on average and 0.10 at most with a thicker slab (9 holes, in PBEsol); by 0.01 eV on average and 0.08 at most with a finer k-mesh (15 holes, in PBEsol); by 0.03 eV on average and 0.13 at most with a cutoff of 600 eV and exact projectors (9 holes, in r²SCAN). Between our thin slabs of one compound, the distance of the substrate's own lines from each other varies by up to about 0.4 eV (0.7 in SrTiO₃). No shift of a surface species from a free molecule was checked against measurements, and such a one also has the error of the face's vacuum level. The lines are for this coverage, and include the field of the species in the other cells. In three PBEsol tests outside metals, a quarter of the coverage moved a line by 0.14 to 0.37 eV, or 14 to 27% of the species' change to the vacuum level. A line also depends on its structure: bonds 0.02 Å shorter moved one molecule's Hf 4f by 0.22 eV.", "substrate": {"about": "Its own lines are of a hole on one atom near the clean slab's middle, which is only 4 Å under its outermost atoms, moved by their initial-state shifts to the mean of that element's atoms there.", "binding_energy_eV": {"Ga 2p3/2": {"r²SCAN": 1121.82, "HSE06": 1121.84, "PBEsol": 1121.66}, "As 3d5/2": {"r²SCAN": 45.7, "HSE06": 45.74, "PBEsol": 45.76}}, "electronic_permittivity_in_the_slab's_middle_in_r²SCAN": 11.9, "change_of_the_vacuum_level_from_the_clean_face's_in_r²SCAN_eV": -0.25}, "lines": [{"line": "Al 2p3/2", "atom": "Al1", "which_is": "Al in AlMe3, bonded to 3 C, and to As of the surface", "atoms_like_it_with_itself": 1, "bond_lengths_ang": {"C": [1.95, 1.96, 2.29], "surface As": [2.53]}, "height_over_the_clean_face's_outermost_heavy_atom_ang": 1.9, "binding_energy_eV": {"r²SCAN": 78.17, "HSE06": 78.13, "PBEsol": 78.05}, "shifts": [{"from": "free AlMe3's Al bonded to 3 C", "eV": {"r²SCAN": -1.17, "HSE06": -1.17, "PBEsol": -1.27}, "initial-state_part_in_r²SCAN_eV": 1.15, "final-state_part_in_r²SCAN_eV": -2.32}], "in_r²SCAN": {"bader_charge_without_and_with_the_hole_e": [2.22, 1.94], "species'_gain_of_bader_electrons_with_the_hole": 0.64, "correction_for_the_hole's_images_already_included_eV": 2.45}}, {"line": "C 1s", "atom": "C2", "which_is": "C in AlMe3, bonded to 3 H and Al, and to Ga of the surface", "atoms_like_it_with_itself": 1, "bond_lengths_ang": {"H": [1.09, 1.09, 1.1], "Al": [2.29], "surface Ga": [2.07]}, "height_over_the_clean_face's_outermost_heavy_atom_ang": 1.2, "binding_energy_eV": {"r²SCAN": 288.95, "HSE06": 288.93, "PBEsol": 288.97}, "shifts": [{"from": "free AlMe3's C bonded to 3 H and Al", "eV": {"r²SCAN": -0.5, "HSE06": -0.55, "PBEsol": -0.58}, "initial-state_part_in_r²SCAN_eV": 1.84, "final-state_part_in_r²SCAN_eV": -2.34}], "in_r²SCAN": {"bader_charge_without_and_with_the_hole_e": [-0.61, -1.37], "species'_gain_of_bader_electrons_with_the_hole": 0.37, "correction_for_the_hole's_images_already_included_eV": 2.34}}, {"line": "C 1s", "atom": "C3", "which_is": "C in AlMe3, bonded to 3 H and Al", "atoms_like_it_with_itself": 2, "bond_lengths_ang": {"H": [1.09, 1.09, 1.09], "Al": [1.95]}, "height_over_the_clean_face's_outermost_heavy_atom_ang": 3.3, "binding_energy_eV": {"r²SCAN": 288.45, "HSE06": 288.47, "PBEsol": 288.51}, "shifts": [{"from": "free AlMe3's C bonded to 3 H and Al", "eV": {"r²SCAN": -1.0, "HSE06": -1.01, "PBEsol": -1.04}, "initial-state_part_in_r²SCAN_eV": 0.53, "final-state_part_in_r²SCAN_eV": -1.53}], "in_r²SCAN": {"bader_charge_without_and_with_the_hole_e": [-0.72, -1.37], "species'_gain_of_bader_electrons_with_the_hole": 0.2, "range_of_the_like_atoms'_initial-state_shifts_from_this_one_eV": [0.0, 0.11], "correction_for_the_hole's_images_already_included_eV": 2.75}}, {"line": "Ga 2p3/2", "atom": "Ga4", "which_is": "surface Ga bonded to 3 As, and to C of the species", "atoms_like_it_with_itself": 1, "bond_lengths_ang": {"As": [2.46, 2.48, 2.48], "species C": [2.07]}, "height_over_the_clean_face's_outermost_heavy_atom_ang": -0.3, "binding_energy_eV": {"r²SCAN": 1121.46, "HSE06": 1121.47, "PBEsol": 1121.33}, "shifts": [{"from": "the substrate's own line", "eV": {"r²SCAN": -0.36, "HSE06": -0.37, "PBEsol": -0.33}, "initial-state_part_in_r²SCAN_eV": -0.6, "final-state_part_in_r²SCAN_eV": 0.24}], "in_r²SCAN": {"bader_charge_without_and_with_the_hole_e": [0.83, 0.8], "correction_for_the_hole's_images_already_included_eV": 2.15}}, {"line": "As 3d5/2", "atom": "As5", "which_is": "surface As bonded to 3 Ga, and to Al of the species", "atoms_like_it_with_itself": 1, "bond_lengths_ang": {"Ga": [2.43, 2.44, 2.51], "species Al": [2.53]}, "height_over_the_clean_face's_outermost_heavy_atom_ang": -0.2, "binding_energy_eV": {"r²SCAN": 45.92, "HSE06": 45.98, "PBEsol": 45.96}, "shifts": [{"from": "the substrate's own line", "eV": {"r²SCAN": 0.23, "HSE06": 0.25, "PBEsol": 0.2}, "initial-state_part_in_r²SCAN_eV": 0.05, "final-state_part_in_r²SCAN_eV": 0.18}], "in_r²SCAN": {"bader_charge_without_and_with_the_hole_e": [-1.01, -0.95], "correction_for_the_hole's_images_already_included_eV": 2.15}}], "agreement_of_the_functionals": {"shifts_whose_sign_they_agree_on": 5, "shifts_whose_sign_they_disagree_on": 0, "their_mean_span": "0.06 eV, or 9% of the shifts' mean size"}, "clean_face's_top_atoms'_binding_energies_in_r²SCAN_eV": ["As bonded to 3 Ga, 0.0 Å deep: 45.49", "Ga bonded to 3 As, 0.7 Å deep: 1122.11"], "structure": {"about": "In Å, with z along the outward normal. The atoms with lines are numbered, and the rest of the species and the slab's nearest atoms follow.", "cell_ang": [[11.98, 0.0, 0.0], [0.0, 11.295, 0.0], [0.0, 0.0, 23.0]], "atoms": ["Al1 0.00 0.00 0.00", "C2 -1.40 1.65 -0.75", "C3 -1.00 -0.98 1.36", "Ga4 -1.84 3.06 -2.20", "As5 0.13 -1.37 -2.13", "C 1.70 0.94 0.27", "H 2.16 1.23 -0.68", "H 2.44 0.32 0.78", "H 1.56 1.85 0.86", "H -1.27 2.14 0.21", "H -2.15 0.86 -0.80", "H -0.47 1.46 -1.30", "H -0.44 -1.86 1.69", "H -1.18 -0.36 2.24", "H -1.97 -1.32 0.99", "Ga -1.97 -2.48 -2.63", "Ga 2.26 -2.45 -2.62", "As -3.84 4.46 -1.89", "As -1.87 1.52 -4.15", "As 0.13 4.53 -1.94", "Ga 0.10 0.10 -4.17", "Ga 2.12 3.34 -2.55", "As -3.87 -1.20 -1.94", "As 4.16 -1.19 -1.92", "As 2.14 1.47 -4.12"]}, "run_times": ["the ground state of a slab in VASP, in PBEsol and then r²SCAN, with its answer to a field (73 atoms): 761 s on 16 vCPUs (Intel Xeon).", "the ground state of a slab in VASP, in PBEsol and then r²SCAN and then HSE06 (73 atoms): 1,450 s on 16 vCPUs (AMD EPYC).", "a core hole of a slab in VASP, in PBEsol and then r²SCAN, 5 runs (73 atoms): 389 to 537 s each on 16 vCPUs (AMD EPYC, Intel Xeon).", "a core hole of a slab in VASP, in PBEsol and then r²SCAN and then HSE06, 5 runs (73 atoms): 572 to 1,036 s each on 16 vCPUs (AMD EPYC, Intel Xeon)."]}